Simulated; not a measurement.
{"series": "Guests in place of Si at 0.0 and 4.2 Å in CsCl-type RuSi(110)", "what_changes": "the guest", "about": "These values are gathered from the members' own records, and the series may have further members that aren't given here. A pair of members is compared in the methods that have both. The methods disagree on it if two put it in opposite orders, each by more than any stated margin, and it's otherwise too close to tell if one is within that margin. Signs are counted likewise. A percentage is null where the mean size is within the margin. Agreement between methods doesn't show that they're right.", "quantities": [{"quantity": "the formation energy at the inner site, in eV", "methods_and_checks": ["Plane-wave PAW DFT in VASP 6.6.1, with its usual datasets at 450 eV. rev-vdW-DF2 made the structures, from the proposals of the learned potential PET-MAD. RPBE, BEEF-vdW and r²SCAN+rVV10 are single points on those, with all lengths scaled to each one's own lattice. The face is an ideal one, in a small cell with no other defect, and energies are electronic unless they say otherwise. The outer site is that element's outermost, and the inner one the deepest that was calculated on the same sublattice, each with its depth under the face's outermost atoms. B, C, N, O, P, S, the halogens, Ga, As, In and Sb are counted from their hydrides less H2, H from H2, Mn from its free atom, and the rest from their solids. Our check against measurements, mostly quoted ones, had only lone atoms in pure metals, with no halogen and only two on a lattice site. It added the interstitials' zero-point energies. For the deepest H's energy against the enthalpy of solution in the bulk, in 14 cases (H), rev-vdW-DF2 was off by a mean 0.11 eV (24% of their mean size), and by 21% in the changes between them, which met our mark. The first figure is 42% in RPBE, 52% in BEEF-vdW and 23% in r²SCAN+rVV10. For the face's state against the deepest, beside the enthalpy of segregation, in 15 cases (C, S, Si and H), rev-vdW-DF2 was off by a mean 0.29 eV (23% of their mean size), and by 56% in the changes between them, which missed our mark. The first figure is 25% in RPBE, 25% in BEEF-vdW and 30% in r²SCAN+rVV10. Those on a lattice site were off by 0.70 eV (50%) and 0.75 eV (79%), against measurements that we had marked beforehand as weak."], "members": [{"member": "H", "note": "At 0.0 Å the guest lies 1.5 Å off the site, at the side of the vacancy, whose own cost these energies include. At 4.2 Å the guest lies 1.0 Å off the site, at the side of the vacancy, whose own cost these energies include.", "rev-vdW-DF2": 1.83, "RPBE": 1.8, "BEEF-vdW": 1.93, "r²SCAN+rVV10": 1.82}, {"member": "B"}, {"member": "C", "note": "At 0.0 Å the guest lies 1.3 Å off the site, beside or over the vacancy, rather than in it. At 4.2 Å the guest lies 1.5 Å off the site, beside or over the vacancy, rather than in it.", "rev-vdW-DF2": 4.01, "RPBE": 4.31, "BEEF-vdW": 4.16, "r²SCAN+rVV10": 4.35}, {"member": "O", "note": "At 0.0 Å the guest lies 1.7 Å off the site, beside or over the vacancy, rather than in it. At 4.2 Å the guest lies 1.6 Å off the site, beside or over the vacancy, rather than in it. The state at 0.0 Å isn't the lowest that was found. A structure with the guest over 2.4 Å from the site lies 0.23 eV lower, in rev-vdW-DF2 on the structures' mesh, and such structures weren't sought for themselves. The state at 2.1 Å isn't the lowest that was found. A structure with the guest over 2.4 Å from the site lies 2.30 eV lower, in rev-vdW-DF2 on the structures' mesh, and such structures weren't sought for themselves.", "rev-vdW-DF2": 3.45, "RPBE": 3.85, "BEEF-vdW": 3.62, "r²SCAN+rVV10": 3.55}, {"member": "F", "note": "At 0.0 Å the guest lies 2.4 Å off the site, beside or over the vacancy, rather than in it.", "rev-vdW-DF2": 3.7, "RPBE": 4.05, "BEEF-vdW": 3.68, "r²SCAN+rVV10": 3.77}, {"member": "Al"}, {"member": "S", "note": "At 0.0 Å the guest lies 1.4 Å off the site, beside or over the vacancy, rather than in it.", "rev-vdW-DF2": 1.85, "RPBE": 2.56, "BEEF-vdW": 2.24, "r²SCAN+rVV10": 2.44}, {"member": "Cl", "note": "At 0.0 Å the guest lies 2.0 Å off the site, beside or over the vacancy, rather than in it.", "rev-vdW-DF2": 4.65, "RPBE": 5.42, "BEEF-vdW": 5.09, "r²SCAN+rVV10": 5.34}, {"member": "Sc"}, {"member": "Ti"}, {"member": "Ni", "rev-vdW-DF2": 1.39, "RPBE": 1.37, "BEEF-vdW": 1.34, "r²SCAN+rVV10": 1.47}, {"member": "Cu", "rev-vdW-DF2": 1.4, "RPBE": 1.39, "BEEF-vdW": 1.34, "r²SCAN+rVV10": 1.43}, {"member": "Zn", "RPBE": 0.8}, {"member": "Ga", "rev-vdW-DF2": -1.01, "r²SCAN+rVV10": -1.17}, {"member": "Ge", "r²SCAN+rVV10": 1.0}, {"member": "As", "r²SCAN+rVV10": 1.0}, {"member": "Br", "note": "At 0.0 Å the guest lies 2.0 Å off the site, beside or over the vacancy, rather than in it.", "rev-vdW-DF2": 4.72, "RPBE": 5.5, "BEEF-vdW": 5.2, "r²SCAN+rVV10": 5.55}, {"member": "Nb", "RPBE": 0.6}, {"member": "Mo", "rev-vdW-DF2": 2.13, "RPBE": 2.15, "BEEF-vdW": 2.19, "r²SCAN+rVV10": 2.3}, {"member": "Ru", "rev-vdW-DF2": 2.91, "RPBE": 2.86, "BEEF-vdW": 2.83, "r²SCAN+rVV10": 3.09}, {"member": "Rh", "rev-vdW-DF2": 2.16, "RPBE": 2.15, "BEEF-vdW": 2.15, "r²SCAN+rVV10": 2.32}, {"member": "Pd", "rev-vdW-DF2": 2.25, "RPBE": 2.28, "BEEF-vdW": 2.3, "r²SCAN+rVV10": 2.49}, {"member": "Ag", "rev-vdW-DF2": 2.85, "RPBE": 2.94, "BEEF-vdW": 2.94, "r²SCAN+rVV10": 3.09}, {"member": "In", "rev-vdW-DF2": 0.07}, {"member": "Sn", "rev-vdW-DF2": 2.17, "RPBE": 2.33, "BEEF-vdW": 2.27, "r²SCAN+rVV10": 2.31}, {"member": "Sb", "note": "At 0.0 Å the guest lies 0.9 Å off the site, beside or over the vacancy, rather than in it.", "rev-vdW-DF2": 1.02, "RPBE": 1.53, "BEEF-vdW": 1.16, "r²SCAN+rVV10": 1.38}, {"member": "I", "note": "At 0.0 Å the guest lies 1.4 Å off the site, beside or over the vacancy, rather than in it.", "rev-vdW-DF2": 4.92, "RPBE": 5.66, "BEEF-vdW": 5.29, "r²SCAN+rVV10": 5.8}, {"member": "Hf"}, {"member": "Ta", "rev-vdW-DF2": 0.4}, {"member": "W", "rev-vdW-DF2": 2.07, "RPBE": 2.08, "BEEF-vdW": 2.14, "r²SCAN+rVV10": 2.25}, {"member": "Pt", "rev-vdW-DF2": 2.51, "RPBE": 2.5, "BEEF-vdW": 2.56, "r²SCAN+rVV10": 2.77}]}, {"quantity": "the energy at the outer site over that at the inner, in eV", "methods_and_checks": ["Plane-wave PAW DFT in VASP 6.6.1, with its usual datasets at 450 eV. rev-vdW-DF2 made the structures, from the proposals of the learned potential PET-MAD. RPBE, BEEF-vdW and r²SCAN+rVV10 are single points on those, with all lengths scaled to each one's own lattice. The face is an ideal one, in a small cell with no other defect, and energies are electronic unless they say otherwise. The outer site is that element's outermost, and the inner one the deepest that was calculated on the same sublattice, each with its depth under the face's outermost atoms. B, C, N, O, P, S, the halogens, Ga, As, In and Sb are counted from their hydrides less H2, H from H2, Mn from its free atom, and the rest from their solids. Our check against measurements, mostly quoted ones, had only lone atoms in pure metals, with no halogen and only two on a lattice site. It added the interstitials' zero-point energies. For the deepest H's energy against the enthalpy of solution in the bulk, in 14 cases (H), rev-vdW-DF2 was off by a mean 0.11 eV (24% of their mean size), and by 21% in the changes between them, which met our mark. The first figure is 42% in RPBE, 52% in BEEF-vdW and 23% in r²SCAN+rVV10. For the face's state against the deepest, beside the enthalpy of segregation, in 15 cases (C, S, Si and H), rev-vdW-DF2 was off by a mean 0.29 eV (23% of their mean size), and by 56% in the changes between them, which missed our mark. The first figure is 25% in RPBE, 25% in BEEF-vdW and 30% in r²SCAN+rVV10. Those on a lattice site were off by 0.70 eV (50%) and 0.75 eV (79%), against measurements that we had marked beforehand as weak."], "members": [{"member": "H", "note": "At 0.0 Å the guest lies 1.5 Å off the site, at the side of the vacancy, whose own cost these energies include. At 4.2 Å the guest lies 1.0 Å off the site, at the side of the vacancy, whose own cost these energies include.", "rev-vdW-DF2": -0.18, "RPBE": -0.21, "BEEF-vdW": -0.31, "r²SCAN+rVV10": -0.2}, {"member": "B", "rev-vdW-DF2": 0.5, "BEEF-vdW": 0.4, "r²SCAN+rVV10": 0.52}, {"member": "C", "note": "At 0.0 Å the guest lies 1.3 Å off the site, beside or over the vacancy, rather than in it. At 4.2 Å the guest lies 1.5 Å off the site, beside or over the vacancy, rather than in it.", "rev-vdW-DF2": 0.16, "RPBE": 0.06, "BEEF-vdW": 0.02, "r²SCAN+rVV10": 0.13}, {"member": "O", "note": "At 0.0 Å the guest lies 1.7 Å off the site, beside or over the vacancy, rather than in it. At 4.2 Å the guest lies 1.6 Å off the site, beside or over the vacancy, rather than in it. The state at 0.0 Å isn't the lowest that was found. A structure with the guest over 2.4 Å from the site lies 0.23 eV lower, in rev-vdW-DF2 on the structures' mesh, and such structures weren't sought for themselves. The state at 2.1 Å isn't the lowest that was found. A structure with the guest over 2.4 Å from the site lies 2.30 eV lower, in rev-vdW-DF2 on the structures' mesh, and such structures weren't sought for themselves.", "rev-vdW-DF2": -1.3, "RPBE": -1.58, "BEEF-vdW": -1.64, "r²SCAN+rVV10": -1.43}, {"member": "F", "note": "At 0.0 Å the guest lies 2.4 Å off the site, beside or over the vacancy, rather than in it.", "rev-vdW-DF2": -2.27, "RPBE": -2.67, "BEEF-vdW": -2.5, "r²SCAN+rVV10": -2.4}, {"member": "Al", "rev-vdW-DF2": 0.15, "RPBE": 0.17, "BEEF-vdW": 0.17, "r²SCAN+rVV10": 0.25}, {"member": "S", "note": "At 0.0 Å the guest lies 1.4 Å off the site, beside or over the vacancy, rather than in it.", "rev-vdW-DF2": -1.42, "RPBE": -1.76, "BEEF-vdW": -1.79, "r²SCAN+rVV10": -1.99}, {"member": "Cl", "note": "At 0.0 Å the guest lies 2.0 Å off the site, beside or over the vacancy, rather than in it.", "rev-vdW-DF2": -4.0, "RPBE": -4.48, "BEEF-vdW": -4.46, "r²SCAN+rVV10": -4.73}, {"member": "Sc", "rev-vdW-DF2": -0.16, "BEEF-vdW": -0.21, "r²SCAN+rVV10": -0.24}, {"member": "Ti", "rev-vdW-DF2": 0.56, "RPBE": 0.48, "BEEF-vdW": 0.5, "r²SCAN+rVV10": 0.6}, {"member": "Ni", "rev-vdW-DF2": 0.3, "RPBE": 0.16, "BEEF-vdW": 0.16, "r²SCAN+rVV10": 0.37}, {"member": "Cu", "rev-vdW-DF2": 0.01, "r²SCAN+rVV10": 0.08}, {"member": "Zn", "rev-vdW-DF2": -0.24, "RPBE": -0.33, "BEEF-vdW": -0.34}, {"member": "Ga", "rev-vdW-DF2": -0.55, "BEEF-vdW": -0.62}, {"member": "Ge", "rev-vdW-DF2": -0.85, "RPBE": -0.9, "BEEF-vdW": -0.93, "r²SCAN+rVV10": -0.9}, {"member": "As", "rev-vdW-DF2": -1.26, "RPBE": -1.33, "BEEF-vdW": -1.36, "r²SCAN+rVV10": -1.52}, {"member": "Br", "note": "At 0.0 Å the guest lies 2.0 Å off the site, beside or over the vacancy, rather than in it.", "rev-vdW-DF2": -4.45, "RPBE": -4.89, "BEEF-vdW": -4.93, "r²SCAN+rVV10": -5.31}, {"member": "Nb", "rev-vdW-DF2": -0.03, "RPBE": -0.08, "BEEF-vdW": -0.07, "r²SCAN+rVV10": -0.09}, {"member": "Mo", "rev-vdW-DF2": -0.27, "RPBE": -0.34, "r²SCAN+rVV10": -0.33}, {"member": "Ru", "rev-vdW-DF2": -0.42, "RPBE": -0.56, "BEEF-vdW": -0.55, "r²SCAN+rVV10": -0.48}, {"member": "Rh", "rev-vdW-DF2": -0.3, "RPBE": -0.48, "BEEF-vdW": -0.5, "r²SCAN+rVV10": -0.33}, {"member": "Pd", "rev-vdW-DF2": -0.84, "RPBE": -1.04, "BEEF-vdW": -1.06, "r²SCAN+rVV10": -0.94}, {"member": "Ag", "rev-vdW-DF2": -1.42, "RPBE": -1.64, "BEEF-vdW": -1.65, "r²SCAN+rVV10": -1.52}, {"member": "In", "rev-vdW-DF2": -2.19, "RPBE": -2.28, "BEEF-vdW": -2.29, "r²SCAN+rVV10": -2.24}, {"member": "Sn", "rev-vdW-DF2": -2.48, "RPBE": -2.51, "BEEF-vdW": -2.55, "r²SCAN+rVV10": -2.6}, {"member": "Sb", "note": "At 0.0 Å the guest lies 0.9 Å off the site, beside or over the vacancy, rather than in it.", "rev-vdW-DF2": -2.8, "RPBE": -2.81, "BEEF-vdW": -2.83, "r²SCAN+rVV10": -3.13}, {"member": "I", "note": "At 0.0 Å the guest lies 1.4 Å off the site, beside or over the vacancy, rather than in it.", "rev-vdW-DF2": -5.06, "RPBE": -5.24, "BEEF-vdW": -5.31, "r²SCAN+rVV10": -5.95}, {"member": "Hf", "rev-vdW-DF2": -0.21, "RPBE": -0.3, "BEEF-vdW": -0.25}, {"member": "Ta", "rev-vdW-DF2": 0.12, "RPBE": 0.06, "BEEF-vdW": 0.1, "r²SCAN+rVV10": 0.08}, {"member": "W", "rev-vdW-DF2": -0.03, "RPBE": -0.08, "BEEF-vdW": -0.06, "r²SCAN+rVV10": -0.05}, {"member": "Pt", "rev-vdW-DF2": -1.04, "RPBE": -1.23, "BEEF-vdW": -1.27, "r²SCAN+rVV10": -1.19}]}]}